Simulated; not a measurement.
{"material": "amorphous Hf₃₄Al₃₁Si₂₉La₆ oxynitride with 13% N", "family": "amorphous high-κ oxides", "design": {"base": "Hf", "second": "Al", "second_percent": 31, "third": "Si", "third_percent": 29, "fourth": "La", "fourth_percent": 6, "nitrogen": 13}, "nominal_atomic_percent": {"Al": 11.46, "Hf": 12.57, "La": 2.22, "N": 8.19, "O": 54.83, "Si": 10.72}, "method": "One cell of this glass, which learned potentials quenched from the melt and DFT then relaxed. One cell's values scatter about the glass's. Springs kept the hot anions from pairing. So fast a quench leaves more disorder than a real glass has, and the composition may really crystallise or unmix. VASP then calculated the cells in r²SCAN+rVV10 at one k-point, without spin. A cell counts as relaxed if no force is over 0.15 eV/Å. A learned potential proposes how the ions follow a strain or a field, and directions in which it slides are pinned. That can leave one cell's modulus a fifth too high. The moduli are Voigt's averages, an upper bound. Neighbours are counted within 1.32 times the cation's usual distance to its three nearest anions, and their means are over the cations. The mean bond length averages each kind of bond's median. The formation energy is from the elements' crystals and molecules, whose runs had their own cutoff and k-meshes, with no correction. The electrons' responses are plain r²SCAN's. The spectrum is of independent electrons on a finer mesh, with the empty bands raised by HSE06's shift. Tauc's line is fitted where α is 30,000 to 200,000 per cm, and no gap is given where it ends well below the cells' lowest transitions. The index is at 633 nm, from ε∞ in a finite field, with that spectrum's dispersion.", "check_against_measurements": {"summary": "Against measurements on dense films and bulk glasses of oxides and oxynitrides, this method's mean error, and its root-mean-square error in a change, were: density 1% low and 5% (45 cases); Young's modulus 18% low and 21% (29 cases); index 1% high and 3% (34 cases); dielectric constant κ 3% low and 37% (76 cases); Tauc gap 13% low and 23% (31 cases, and 1 with no value). Over amorphous materials of all sorts, they were 1% high and 2% for 50 bond lengths, and 1% high and 13% for 53 coordination numbers. No formation energy or thermal conductivity was compared.", "properties": {"density": {"bar": "met", "least_change_taken_as_resolved": "12%"}, "Young's modulus": {"bar": "missed, with an error in a change of 21% (23% among films), against a bar of 11% and 64% for predicting no change", "least_change_taken_as_resolved": "26%"}, "refractive index": {"bar": "missed, with an error in a change of 4.1% among films, against a bar of 3.5% and 19% for predicting no change", "least_change_taken_as_resolved": "7%"}, "dielectric constant κ": {"bar": "missed, with an error in a change of 37% (45% among films), against a bar of 15% and 90% for predicting no change", "least_change_taken_as_resolved": "57%"}, "Tauc gap": {"bar": "missed, with an error in a change of 23%, against a bar of 9% and 39% for predicting no change", "least_change_taken_as_resolved": "26%"}, "mean bond length": {"bar": "missed, with an error in a change of 2.7% among films, against a bar of 2% and 22% for predicting no change", "least_change_taken_as_resolved": "4%"}, "mean coordination number": {"bar": "missed, with an error in a change of 13% (15% among films), against a bar of 10% and 69% for predicting no change", "least_change_taken_as_resolved": "17%"}}}, "atoms_in_the_cell": {"Al": 11, "Hf": 13, "La": 3, "N": 8, "O": 55, "Si": 10}, "density_g_per_cm3": 5.889, "youngs_modulus_gpa": 144.419, "mean_coordination": 5.378, "mean_bond_length_angstrom": 2.007, "formation_energy_ev_per_atom": -3.096, "static_dielectric_constant": 13.758, "refractive_index": 1.916, "tauc_gap_ev": 5.084, "bulk_modulus_gpa": 108.276, "shear_modulus_gpa": 56.515, "electronic_dielectric_constant": 3.577, "hse06_gap_between_levels_at_gamma_ev": 4.765, "failures": [], "structure_from_the_learned_potential": {"cubic_cell_side_angstrom": 10.682, "positions_angstrom": {"Al": [[6.035, 7.935, 5.937], [6.799, 3.402, 8.067], [1.144, 3.344, 8.123], [6.284, 9.111, 3.143], [2.509, 8.952, 9.368], [6.475, 1.526, 1.582], [7.236, 0.671, 8.682], [0.118, 7.718, 4.862], [3.0, 8.523, 6.738], [4.831, 3.624, 3.478], [10.394, 5.239, 9.382]], "Hf": [[5.935, 9.034, 9.963], [9.236, 2.268, 6.941], [9.441, 5.705, 2.211], [8.15, 3.126, 4.156], [1.366, 0.438, 6.689], [0.991, 0.793, 0.344], [3.66, 1.119, 8.97], [9.941, 9.489, 2.35], [4.49, 6.65, 1.501], [3.82, 9.985, 1.441], [8.572, 10.159, 5.756], [9.428, 8.596, 9.93], [8.712, 2.899, 0.315]], "La": [[1.816, 4.082, 1.109], [1.206, 4.472, 4.853], [8.482, 5.777, 6.329]], "N": [[7.312, 6.301, 2.064], [2.714, 10.538, 10.382], [9.525, 7.671, 1.131], [6.197, 2.172, 3.399], [7.973, 2.329, 9.044], [2.31, 7.282, 8.061], [4.906, 5.462, 3.136], [1.536, 4.857, 9.474]], "O": [[4.943, 10.372, 3.255], [2.912, 9.958, 7.85], [4.043, 3.2, 1.929], [3.081, 1.733, 7.029], [0.628, 2.375, 6.633], [1.561, 2.735, 3.406], [1.241, 8.859, 6.335], [1.676, 7.07, 4.229], [6.008, 6.271, 6.51], [7.473, 7.725, 10.399], [9.674, 3.971, 5.245], [1.083, 8.691, 2.271], [10.24, 10.133, 0.294], [7.613, 0.711, 6.997], [1.506, 1.733, 9.029], [7.228, 4.994, 4.415], [7.857, 9.124, 2.267], [6.971, 10.296, 4.408], [2.473, 6.404, 1.629], [4.456, 8.57, 5.921], [4.188, 5.448, 8.355], [5.505, 0.107, 8.879], [5.059, 1.014, 5.621], [5.738, 8.393, 1.457], [9.936, 9.242, 4.404], [3.961, 2.696, 10.131], [0.556, 5.05, 2.618], [10.089, 0.164, 7.02], [6.313, 7.612, 4.15], [10.063, 3.999, 8.124], [0.119, 0.658, 2.512], [6.781, 5.087, 8.598], [3.562, 8.291, 2.675], [0.016, 2.526, 0.395], [9.613, 6.61, 4.07], [1.709, 0.418, 4.744], [9.505, 4.912, 0.165], [4.612, 5.13, 0.244], [0.625, 8.958, 8.905], [8.715, 3.743, 2.368], [8.157, 1.276, 1.297], [5.226, 2.739, 7.621], [2.476, 0.726, 2.073], [6.353, 3.06, 0.639], [5.486, 0.246, 0.808], [8.925, 1.461, 4.961], [7.61, 3.446, 6.483], [4.103, 3.385, 5.08], [3.894, 8.381, 10.5], [10.653, 6.872, 6.44], [10.083, 6.918, 8.767], [7.874, 9.879, 9.426], [2.115, 4.563, 7.078], [7.692, 8.443, 6.36], [5.635, 7.669, 8.575]], "Si": [[5.768, 0.739, 4.227], [4.819, 3.556, 0.515], [2.107, 7.555, 2.749], [1.464, 1.149, 3.33], [6.442, 6.056, 3.481], [5.625, 6.112, 8.087], [2.58, 5.57, 8.309], [7.77, 7.709, 1.33], [0.648, 7.734, 7.7], [4.398, 2.343, 6.281]]}}, "structure_relaxed_by_dft": {"cubic_cell_side_angstrom": 10.669, "positions_angstrom": {"Al": [[6.03, 7.932, 5.929], [6.793, 3.4, 8.053], [1.143, 3.335, 8.113], [6.277, 9.102, 3.136], [2.508, 8.943, 9.358], [6.47, 1.514, 1.578], [7.21, 0.669, 8.665], [0.13, 7.732, 4.867], [2.993, 8.52, 6.717], [4.815, 3.62, 3.482], [10.372, 5.228, 9.373]], "Hf": [[5.923, 9.027, 9.946], [9.224, 2.256, 6.952], [9.422, 5.694, 2.224], [8.137, 3.117, 4.169], [1.36, 0.437, 6.693], [0.987, 0.775, 0.355], [3.648, 1.121, 8.959], [9.921, 9.477, 2.346], [4.521, 6.649, 1.504], [3.824, 9.961, 1.438], [8.566, 10.15, 5.754], [9.412, 8.592, 9.91], [8.707, 2.897, 0.332]], "La": [[1.822, 4.073, 1.104], [1.199, 4.473, 4.861], [8.476, 5.771, 6.34]], "N": [[7.266, 6.296, 2.049], [2.709, 10.52, 10.369], [9.518, 7.651, 1.126], [6.186, 2.174, 3.401], [7.971, 2.323, 9.026], [2.314, 7.265, 8.034], [4.901, 5.452, 3.147], [1.528, 4.857, 9.458]], "O": [[4.94, 10.367, 3.25], [2.897, 9.949, 7.836], [4.045, 3.196, 1.927], [3.069, 1.728, 7.026], [0.625, 2.368, 6.624], [1.568, 2.743, 3.396], [1.219, 8.844, 6.318], [1.677, 7.062, 4.224], [5.985, 6.259, 6.481], [7.457, 7.733, 10.388], [9.663, 3.973, 5.24], [1.089, 8.685, 2.253], [10.215, 10.111, 0.294], [7.592, 0.711, 6.982], [1.497, 1.717, 9.011], [7.244, 4.997, 4.41], [7.846, 9.11, 2.257], [6.968, 10.283, 4.407], [2.495, 6.385, 1.626], [4.455, 8.578, 5.91], [4.191, 5.422, 8.346], [5.486, 0.104, 8.865], [5.057, 1.012, 5.63], [5.707, 8.422, 1.454], [9.93, 9.248, 4.401], [3.932, 2.706, 10.122], [0.558, 5.055, 2.603], [10.068, 0.169, 7.04], [6.312, 7.61, 4.148], [10.044, 3.997, 8.112], [0.125, 0.654, 2.507], [6.794, 5.093, 8.57], [3.567, 8.275, 2.677], [0.02, 2.515, 0.389], [9.606, 6.63, 4.057], [1.716, 0.425, 4.743], [9.487, 4.906, 0.173], [4.621, 5.13, 0.244], [0.624, 8.934, 8.898], [8.694, 3.74, 2.372], [8.16, 1.266, 1.315], [5.215, 2.738, 7.627], [2.482, 0.727, 2.069], [6.353, 3.054, 0.633], [5.468, 0.264, 0.791], [8.918, 1.452, 4.959], [7.591, 3.426, 6.461], [4.083, 3.378, 5.081], [3.886, 8.368, 10.481], [10.65, 6.842, 6.425], [10.064, 6.901, 8.748], [7.859, 9.873, 9.403], [2.121, 4.546, 7.07], [7.697, 8.42, 6.36], [5.625, 7.66, 8.549]], "Si": [[5.761, 0.739, 4.233], [4.817, 3.552, 0.511], [2.109, 7.542, 2.738], [1.471, 1.151, 3.323], [6.432, 6.049, 3.491], [5.617, 6.104, 8.064], [2.582, 5.558, 8.3], [7.772, 7.692, 1.324], [0.651, 7.705, 7.691], [4.386, 2.342, 6.284]]}}, "run_times": ["melt and quench on the learned potential PET-MAD-S 1.6 (with VASP's single points, to correct its pressure), 6 runs (97 to 103 atoms): 7,756 to 8,860 s each on 4 vCPUs (AMD EPYC).", "r²SCAN+rVV10 relaxation in VASP, 6 runs (97 to 103 atoms): 274 to 417 s each on 16 vCPUs (AMD EPYC, Intel Xeon).", "r²SCAN response to a field in VASP, 4 runs (100 atoms): 1,355 to 2,287 s each on 16 vCPUs (AMD EPYC, Intel Xeon).", "r²SCAN+rVV10 force constants in VASP, 4 runs (100 atoms): 507 to 778 s each on 16 vCPUs (AMD EPYC, Intel Xeon).", "r²SCAN+rVV10 elastic constants in VASP, 6 runs (97 to 103 atoms): 923 to 1,635 s each on 16 vCPUs (AMD EPYC, Intel Xeon).", "HSE06 levels in VASP, 4 runs (100 atoms): 213 to 295 s each on 16 vCPUs (AMD EPYC, Intel Xeon).", "r²SCAN optical spectrum in VASP, 4 runs (100 atoms): 550 to 926 s each on 16 vCPUs (AMD EPYC)."]}